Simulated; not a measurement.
{"formula": "EuAg4In8", "space_group": "I4/mmm", "property": "magnetic ground state among collinear orders", "method": {"name": "r²SCAN", "program": "dft", "known_error": "On compounds whose moments are Eu's in our tests, it told rightly whether a magnet has a net moment or is an antiferromagnet in 40 of 65, gave a net moment to 25 of the 51 antiferromagnets, and gave moments to all 6 that have no magnetic order. Its competing phases and elements may have used one too. Put on one zero, their energies agreed within 0.13 meV per atom in nine of ten, but about one magnetic run in fifty ended in another state."}, "notes": ["The moments are spins alone, and a site's is that within a sphere whose radius is about 0.4 of its atom's shortest bond.", "r²SCAN puts Eu's filled 4f levels too high, which narrows the gap of a compound of divalent Eu or closes it, and its volume can be 5% too small.", "r²SCAN can choose the wrong magnetic order in a metal."], "caution": "Some of these results are doubtful; see the notes after them.", "structure": {"cell": {"a": 10.027, "c": 5.876}, "sites": [["Eu", "2a", 0, 0, 0], ["Ag", "8f", 0.25, 0.25, 0.25], ["In", "8i", 0.3459, 0, 0], ["In", "8j", 0.2846, 0.5, 0]], "relaxed_in": "r²SCAN", "starting_structure": "a measured one from the Crystallography Open Database"}, "values": {"magnetic_order": "antiferromagnetic", "kind_of_order_is_decided_in_this_method": true, "net_moment_μB_per_formula_unit": 0.0, "site_moments_μB": {"Eu": [6.93, -6.93]}, "list_of_orders": [{"order": "the ground state's order (spins opposed in none of the Eu–Eu pairs at 5.90 Å and all at 7.67 Å)", "energy_meV_per_magnetic_atom": -5.2}, {"order": "spins opposed in none of the Eu–Eu pairs at 5.90 Å and half at 7.67 Å", "energy_meV_per_magnetic_atom": -4.1}, {"order": "parallel spins", "energy_meV_per_magnetic_atom": 0}, {"order": "spins opposed in all of the Eu–Eu pairs at 5.90 Å and half at 7.67 Å", "energy_meV_per_magnetic_atom": 1.9}]}, "measured": ["The measured magnetic order is antiferromagnetic, down to 2 K, by magnetic susceptibility, on ground single crystals (Subbarao et al., Journal of Solid State Chemistry, 2015).", "A real order can be non-collinear, or repeat over a longer distance than any of the few arrangements that are calculated."], "ground_state": {"method": "r²SCAN", "program": "dft", "energy_above_hull_meV_per_atom": 27}, "notes_on_the_results": {"notes": ["By their coarse meshes of k-points, the list's energies can be several meV off.", "Its volume ends 7% larger than in the measured structure from which it began, which is beyond the usual error.", "Spins are parallel out to 5.88 Å, and opposed in all of the Eu–Eu pairs at 7.68 Å and in none at 10.03 Å. The spins form alternating (100) layers, 5.0 Å apart.", "This is the lowest state found from four collinear starts. The list's distances and energies, per Eu, are from rougher runs with fewer k-points, on the structure relaxed from parallel spins. With the two compared states relaxed and with the full k-points, this state lies 5.2 meV per Eu below parallel spins."]}}